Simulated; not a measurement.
{"formula": "Mg3Sn", "space_group": "P6_3/mmc", "property": "electric field gradients and quadrupole couplings", "method": {"name": "r²SCAN", "program": "dft", "known_error": "In our tests on 74 crystals, 83 quadrupole couplings of various elements lay typically 10% from the measured ones, and within 25% four times in five, though small ones can be far off."}, "notes": ["The gradients are for atoms at rest. Vzz is the tensor's principal value of largest size. A coupling is the size of eQVzz/h, for the isotope's tabulated quadrupole moment Q (Stone, IAEA, INDC(NDS)-0833, 2021).", "Spin–orbit coupling is left out, which can move the gradients at and beside Sn. In our tests it moved some heavy elements' by next to nothing, and Bi's in Bi₂Se₃ by over half.", "The remaining notes are on the crystal's structure and ground state.", "A real form can lie above another if it is made at high pressure or temperature. DFT can also misrank two forms, as r²SCAN puts rutile above anatase, and hcp Co above bcc."], "caution": "Some of these results are doubtful; see the notes after them.", "values": {"sites": {"Mg": {"Vzz_1e21_V_per_m2": -0.36, "asymmetry": 0.13, "Vzz_axis": "at right angles to c", "isotope": "25Mg", "quadrupole_coupling_size_MHz": 1.71, "highest_NQR_line_MHz": 0.512}, "Sn": {"Vzz_1e21_V_per_m2": 1.93, "asymmetry": 0.0}}}, "structure": {"cell": {"a": 6.28, "c": 5.194}, "sites": [["Mg", "6h", 0.8342, 0.6684, 0.25], ["Sn", "2c", "1/3", "2/3", 0.25]], "relaxed_in": "r²SCAN", "starting_structure": "a calculated one from the Materials Project"}, "ground_state": {"method": "r²SCAN", "program": "dft", "energy_above_hull_meV_per_atom": 83, "magnetic_order": "none"}, "notes_on_the_results": {"notes": ["Among the atoms of Mg, Vzz lies along 3 different directions.", "At Sn, a coarser mesh of k-points may change the gradient by up to a quarter, or by 0.04 × 10²¹ V/m² where it is small.", "The remaining notes are on the crystal's structure and ground state.", "Another structure of this formula, one from the Materials Project in space group Pm-3m, lies 32 meV per atom below the crystal."]}, "run_times": {"this_property": ["r²SCAN single point with electric field gradients (8 atoms, 2,704 k-points): 5 s on 16 vCPUs (AMD EPYC).", "r²SCAN single point with electric field gradients (8 atoms, 1,200 k-points): 12 s on 4 vCPUs (AMD EPYC).", "Together these used 2.1 vCPU-minutes."]}}